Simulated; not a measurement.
{"formula": "La2Ni3", "space_group": "Cmcm", "property": "plasma frequency and Fermi velocity", "method": {"name": "r²SCAN", "program": "The DFT code and BoltzTraP2 26.3.1", "known_error": "In our tests on 28 metals, its plasma frequencies missed the measured ones by 13% in the median and were mostly too high, most of all in the magnets Fe and FeSn, at 1.7 and 2.6 times the measured."}, "notes": ["BoltzTraP2 interpolated the bands from 2820 irreducible k-points. The sums over the Fermi surface are at 300 K, without spin–orbit coupling. The plasma frequency is Drude's, unscreened. All electrons are taken to have one mean free path λ, which isn't calculated. Correlations that make electrons heavier are left out.", "These are the figures of the magnetic order that is given, and can change much with that order."], "caution": "The crystal's structure or ground state is in some doubt; see the notes after the results.", "structure": {"cell": {"a": 4.022, "b": 25.275, "c": 4.061}, "sites": [["La", "4c", 0, 0.0686, 0.25], ["La", "4c", 0, 0.8017, 0.25], ["Ni", "4c", 0, 0.3838, 0.25], ["Ni", "4c", 0, 0.4766, 0.25], ["Ni", "4c", 0, 0.6691, 0.25]], "relaxed_in": "r²SCAN", "starting_structure": "a calculated one from the Alexandria database"}, "values": {"plasma_frequency_eV": 2.3, "rms_fermi_velocity_1e5_m_per_s": 2.32, "resistivity_times_mean_free_path_1e-16_ohm_m2": 24.7, "lowest_plasma_frequency_eV": 1.6, "highest_plasma_frequency_eV": 2.74, "resistivity_times_mean_free_path_along_best_axis_1e-16_ohm_m2": 19.0, "resistivity_times_mean_free_path_along_worst_axis_1e-16_ohm_m2": 44.5}, "ground_state": {"method": "r²SCAN", "program": "dft", "energy_above_hull_meV_per_atom": 12, "magnetic_order": "antiferromagnetic", "kind_of_order_is_decided_in_this_method": false}, "notes_on_the_results": {"notes": ["The plasma frequency is 2.74 eV along c, 2.40 along a and 1.60 along b, with a root mean square of 2.30. On their own k-mesh, these sums have 0.77 states per eV and atom at the Fermi level.", "The resistivity times λ is 19.0 × 10⁻¹⁶ Ω m² along c, 21.5 along a and 44.5 along b, with a harmonic mean of 24.7.", "The remaining notes are on the crystal's structure and ground state.", "Another structure of this formula, a measured one (COD 1540869) in space group Cmce, lies 9 meV per atom below the crystal.", "The magnetic order is undecided, since the lowest states are too close to rank with confidence. DFT often gives a metal weak moments that the real one lacks, so this one's may not be real."]}, "run_times": {"this_property": ["r²SCAN single point with band energies, 27 runs (20 atoms, 264 k-points, spin-polarised): from 93 s (bands at 56 k-points) to 5.4 min (bands at 202 k-points) on 16 vCPUs, summing to 79 min.", "BoltzTraP2, band interpolation and Boltzmann transport, 5 runs (20 atoms): from 4 s (20 bands, 56 irreducible k-points) to 40 s (24 bands, 2,820 irreducible k-points) on 4 vCPUs (AMD EPYC), summing to 60 s.", "Together these used 21 vCPU-hours."]}}